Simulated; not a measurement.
{"formula": "CrAl2", "space_group": "Pnma", "property": "surface energy and work function", "of": {"face": "(2 1 0)", "termination": "CrAl2, with CrAl2 at 2.24 Å beneath it as cut"}, "method": {"name": "r²SCAN on a slab", "program": "dft", "known_error": "In our r²SCAN tests on four faces of Fe and Ni, work functions were 0.25 to 1.0 eV too low, and Fe's mean surface energy matched measurement; other magnets' are untested."}, "notes": ["The slab was started in the crystal's magnetic order, and no other was tried at the face.", "The surface stress is rough: in our test on one face of a metal, it went from 0.8 to 1.9 N/m with the mesh and the thickness.", "The moments are sizes, for each element's outermost atoms, however deep those lie. Each is within a sphere whose radius is about 0.4 of its atom's shortest bond, so a change in that bond at the face changes the value by that alone.", "The cut breaks 25.3 Cr–Al (2.67 to 2.78 Å), 17.7 Al–Al (2.71 to 2.82 Å) and 2.5 Cr–Cr (2.83 Å) bonds per nm², for the two new faces together.", "The slab is bare and stoichiometric. A learned potential (PET-OMat) chose its cut and starting positions, from which r²SCAN relaxed it. A reconstruction may have been missed, and no other thickness was tried.", "The remaining notes are on the crystal's structure and ground state.", "r²SCAN puts the magnetic metals Cr, Fe and Co too low in energy beside many of their compounds, so one that has been made can seem unstable, most of all where that element is among its competing phases.", "r²SCAN can give a metal moments that are too large, or that the real one lacks, and can choose the wrong order.", "r²SCAN's large moments on Cr made several metals' volumes over 5% too large in our tests."], "values": {"surface_energy_J_per_m2": 1.25, "work_function_eV": 4.3, "tensile_surface_stress_averaged_over_directions_N_per_m": 1.5, "outer_atoms_move_out_from_slab_middle_A": {"Cr": 0.0, "Al": 0.06}, "moment_within_spheres_of_topmost_atoms_μB": {"Cr": 3.41}, "their_moment_within_spheres_in_the_crystal_μB": {"Cr": 2.95}}, "structure": {"cell": {"a": 5.493, "b": 3.855, "c": 8.367}, "sites": [["Cr", "4c", 0.1218, 0.25, 0.0942], ["Al", "4c", 0.1276, 0.25, 0.7577], ["Al", "4c", 0.1281, 0.25, 0.4228]], "relaxed_in": "r²SCAN", "starting_structure": "a calculated one from the Alexandria database", "slab": {"atoms": 60, "thickness_A": 11.2, "surface_cell": {"a": 8.37, "b": 9.47, "gamma": 90.0}}}, "ground_state": {"method": "r²SCAN", "program": "dft", "energy_above_hull_meV_per_atom": 64, "magnetic_order": "antiferromagnetic"}, "run_times": {"this_property": ["The learned potential PET-OMat, first guess at the structure, which DFT may not use (12 atoms): 13 s on 4 vCPUs (Intel Xeon).", "The learned potential PET-OMat, screening and relaxations of candidate slabs, 3 runs (at most 96 atoms): from 47 s (1 face) to 3.9 min (15 faces) on 16 vCPUs (AMD EPYC), summing to 5.8 min.", "r²SCAN relaxation in a fixed cell, 5 runs (spin-polarised, cell with vacuum): from 87 s (24 atoms, 70 k-points, 5 steps) to 6.0 min (60 atoms, 21 k-points, 5 steps) on 16 vCPUs (Intel Xeon), summing to 16 min.", "r²SCAN single point, 9 runs (spin-polarised): from 48 s (12 atoms, 1,200 k-points) to 5.7 min (48 atoms, 80 k-points, cell with vacuum) on 16 vCPUs (Intel Xeon), summing to 19 min.", "Together these used 11 vCPU-hours.", "These runs were for 5 cuts of its faces together."]}}